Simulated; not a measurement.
{"series": "A film of a polar (Pca2₁) fluorite-type crystal (001), 8 cation planes thick, at the polar bulk's lattice, between Ti(0001) electrodes", "what_changes": "the film", "about": "These values are gathered from the members' own records, and the series may have further members that aren't given here. A pair of members is compared in the methods that have both. The methods disagree on it if two put it in opposite orders, each by more than any stated margin, and it's otherwise too close to tell if one is within that margin. Signs are counted likewise. A percentage is null where the mean size is within the margin. Agreement between methods doesn't show that they're right.", "quantities": [{"quantity": "the electron barrier at the top electrode, with the polarisation pointing towards it, with HSE06's band edges, in eV", "methods_and_checks": ["Each is a shorted, periodic stack at 0 K, relaxed in r²SCAN+rVV10 in VASP from one domain, with interfaces that the learned potential PET-MAD proposed. The other methods are single points on that structure. The electrodes are strained onto the film, by amounts and in cells that can differ between members. An alloy is one ordered arrangement. A stack with an electrode of pure Fe, Co or Ni has collinear spin, and any other has no spin, even if it's magnetic. A barrier is the distance from the Fermi level to the film's band edge, extrapolated to its outermost cations along the straight line of the electrostatic potential at its middle's atoms, whose slope is the field. In a polar (001) fluorite that line is fitted with a tail from each face, which falls to 31% a plane, so its field is the one that the middle would have without the faces' distortions. The values with HSE06's edges are r²SCAN+rVV10's, moved by HSE06's shift of the edge in the film's bulk, so for one bulk their changes are r²SCAN+rVV10's own. These ideal interfaces miss our marks against measured ones, which are rough, oxidised and full of defects. Our 52 barriers with HSE06's edges are a mean of 0.6 eV (28%) off, counting three that we couldn't calculate as wholly wrong, and their changes between electrodes 0.47 eV (94%), with 71% of signs right. In GaN the Fermi level always came out too near the valence band, by up to 1.2 eV. In our own tests, HSE06 in the whole stack differed from its edges alone by a mean of 0.15 eV, and by up to 0.7 (25%). An electrode twice as thick moved two stacks' barriers by up to 0.07 eV (3%), and Quantum ESPRESSO matched VASP's PBEsol barriers to a mean of 0.01 eV (under 1%). Faces of nearly the same energy can have very different barriers, and the search can miss a lower one. Between HfO₂, Hf₀.₅Zr₀.₅O₂ and ZrO₂ on one electrode, beyond the usual shift between those films, 30% of the barriers differed by over 0.25 eV (14% of their mean), and the worst by 2.5 eV, which can reverse the change on switching. So such a difference may come from the face that was found, and not from the film or electrode."], "members": [{"member": "HfO₂", "note": "Its cell has 79 Å², with an electrode strained by up to 3%. The film is reconstructed at the face that the polarisation points towards, which can move a barrier by several tenths of an eV.", "HSE06's edges on r²SCAN+rVV10's line-up": 1.22}, {"member": "Hf₀.₅Zr₀.₅O₂", "note": "Its cell has 79 Å², with an electrode strained by up to 3%. The film is reconstructed at the face that the polarisation points towards, which can move a barrier by several tenths of an eV.", "HSE06's edges on r²SCAN+rVV10's line-up": 0.87}, {"member": "ZrO₂", "note": "Its cell has 80 Å², with an electrode strained by up to 4%. The film is reconstructed at the face that the polarisation points towards, which can move a barrier by several tenths of an eV.", "HSE06's edges on r²SCAN+rVV10's line-up": 0.85}]}, {"quantity": "the electron barrier at the top electrode, with the polarisation pointing towards it, in eV", "methods_and_checks": ["Each is a shorted, periodic stack at 0 K, relaxed in r²SCAN+rVV10 in VASP from one domain, with interfaces that the learned potential PET-MAD proposed. The other methods are single points on that structure. The electrodes are strained onto the film, by amounts and in cells that can differ between members. An alloy is one ordered arrangement. A stack with an electrode of pure Fe, Co or Ni has collinear spin, and any other has no spin, even if it's magnetic. A barrier is the distance from the Fermi level to the film's band edge, extrapolated to its outermost cations along the straight line of the electrostatic potential at its middle's atoms, whose slope is the field. In a polar (001) fluorite that line is fitted with a tail from each face, which falls to 31% a plane, so its field is the one that the middle would have without the faces' distortions. These ideal interfaces miss our marks against measured ones, which are rough, oxidised and full of defects. Our 52 barriers with HSE06's edges are a mean of 0.6 eV (28%) off, counting three that we couldn't calculate as wholly wrong, and their changes between electrodes 0.47 eV (94%), with 71% of signs right. In GaN the Fermi level always came out too near the valence band, by up to 1.2 eV. In our own tests, HSE06 in the whole stack differed from its edges alone by a mean of 0.15 eV, and by up to 0.7 (25%). An electrode twice as thick moved two stacks' barriers by up to 0.07 eV (3%), and Quantum ESPRESSO matched VASP's PBEsol barriers to a mean of 0.01 eV (under 1%). Faces of nearly the same energy can have very different barriers, and the search can miss a lower one. Between HfO₂, Hf₀.₅Zr₀.₅O₂ and ZrO₂ on one electrode, beyond the usual shift between those films, 30% of the barriers differed by over 0.25 eV (14% of their mean), and the worst by 2.5 eV, which can reverse the change on switching. So such a difference may come from the face that was found, and not from the film or electrode."], "members": [{"member": "HfO₂", "note": "Its cell has 79 Å², with an electrode strained by up to 3%. The film is reconstructed at the face that the polarisation points towards, which can move a barrier by several tenths of an eV.", "r²SCAN+rVV10": 0.8, "PBEsol": 0.74, "LDA": 0.7, "RPBE": 0.79, "TASK": 0.99}, {"member": "Hf₀.₅Zr₀.₅O₂", "note": "Its cell has 79 Å², with an electrode strained by up to 3%. The film is reconstructed at the face that the polarisation points towards, which can move a barrier by several tenths of an eV.", "r²SCAN+rVV10": 0.45, "PBEsol": 0.36, "LDA": 0.34, "RPBE": 0.38, "TASK": 0.58}, {"member": "ZrO₂", "note": "Its cell has 80 Å², with an electrode strained by up to 4%. The film is reconstructed at the face that the polarisation points towards, which can move a barrier by several tenths of an eV.", "r²SCAN+rVV10": 0.44, "PBEsol": 0.36, "LDA": 0.34, "RPBE": 0.37, "TASK": 0.54}], "agreement": {"margin": 0.05, "all methods": {"on_each_member's_sign": {"agree": 3, "disagree": 0}, "on_each_pair's_order": {"agree": 2, "disagree": 0, "too_close_to_tell": 1}}, "PBEsol against r²SCAN+rVV10": {"on_each_member's_sign": {"agree": 3, "disagree": 0}, "on_each_pair's_order": {"agree": 2, "disagree": 0, "too_close_to_tell": 1}, "mean_difference": -0.0767, "mean_absolute_difference_as_percent_of_the_mean_size": 13.6, "mean_absolute_difference_in_changes_between_members_as_percent_of_their_mean_size": 8.3}, "LDA against r²SCAN+rVV10": {"on_each_member's_sign": {"agree": 3, "disagree": 0}, "on_each_pair's_order": {"agree": 2, "disagree": 0, "too_close_to_tell": 1}, "mean_difference": -0.103, "mean_absolute_difference_as_percent_of_the_mean_size": 18.3, "mean_absolute_difference_in_changes_between_members_as_percent_of_their_mean_size": 2.8}, "RPBE against r²SCAN+rVV10": {"on_each_member's_sign": {"agree": 3, "disagree": 0}, "on_each_pair's_order": {"agree": 2, "disagree": 0, "too_close_to_tell": 1}, "mean_difference": -0.05, "mean_absolute_difference_as_percent_of_the_mean_size": 8.9, "mean_absolute_difference_in_changes_between_members_as_percent_of_their_mean_size": 16.7}, "TASK against r²SCAN+rVV10": {"on_each_member's_sign": {"agree": 3, "disagree": 0}, "on_each_pair's_order": {"agree": 2, "disagree": 0, "too_close_to_tell": 1}, "mean_difference": 0.14, "mean_absolute_difference_as_percent_of_the_mean_size": 24.9, "mean_absolute_difference_in_changes_between_members_as_percent_of_their_mean_size": 25.0}}}, {"quantity": "the electron barrier at the top electrode, with the polarisation pointing away from it, with HSE06's band edges, in eV", "methods_and_checks": ["Each is a shorted, periodic stack at 0 K, relaxed in r²SCAN+rVV10 in VASP from one domain, with interfaces that the learned potential PET-MAD proposed. The other methods are single points on that structure. The electrodes are strained onto the film, by amounts and in cells that can differ between members. An alloy is one ordered arrangement. A stack with an electrode of pure Fe, Co or Ni has collinear spin, and any other has no spin, even if it's magnetic. A barrier is the distance from the Fermi level to the film's band edge, extrapolated to its outermost cations along the straight line of the electrostatic potential at its middle's atoms, whose slope is the field. In a polar (001) fluorite that line is fitted with a tail from each face, which falls to 31% a plane, so its field is the one that the middle would have without the faces' distortions. The values with HSE06's edges are r²SCAN+rVV10's, moved by HSE06's shift of the edge in the film's bulk, so for one bulk their changes are r²SCAN+rVV10's own. These ideal interfaces miss our marks against measured ones, which are rough, oxidised and full of defects. Our 52 barriers with HSE06's edges are a mean of 0.6 eV (28%) off, counting three that we couldn't calculate as wholly wrong, and their changes between electrodes 0.47 eV (94%), with 71% of signs right. In GaN the Fermi level always came out too near the valence band, by up to 1.2 eV. In our own tests, HSE06 in the whole stack differed from its edges alone by a mean of 0.15 eV, and by up to 0.7 (25%). An electrode twice as thick moved two stacks' barriers by up to 0.07 eV (3%), and Quantum ESPRESSO matched VASP's PBEsol barriers to a mean of 0.01 eV (under 1%). Faces of nearly the same energy can have very different barriers, and the search can miss a lower one. Between HfO₂, Hf₀.₅Zr₀.₅O₂ and ZrO₂ on one electrode, beyond the usual shift between those films, 30% of the barriers differed by over 0.25 eV (14% of their mean), and the worst by 2.5 eV, which can reverse the change on switching. So such a difference may come from the face that was found, and not from the film or electrode."], "members": [{"member": "HfO₂", "note": "Its cell has 79 Å², with an electrode strained by up to 3%. The film is reconstructed at the face that the polarisation points towards, which can move a barrier by several tenths of an eV.", "HSE06's edges on r²SCAN+rVV10's line-up": 1.54}, {"member": "Hf₀.₅Zr₀.₅O₂", "note": "Its cell has 79 Å², with an electrode strained by up to 3%. The film is reconstructed at the face that the polarisation points towards, which can move a barrier by several tenths of an eV.", "HSE06's edges on r²SCAN+rVV10's line-up": 1.36}, {"member": "ZrO₂", "note": "Its cell has 80 Å², with an electrode strained by up to 4%. The film is reconstructed at the face that the polarisation points towards, which can move a barrier by several tenths of an eV.", "HSE06's edges on r²SCAN+rVV10's line-up": 1.18}]}, {"quantity": "the electron barrier at the top electrode, with the polarisation pointing away from it, in eV", "methods_and_checks": ["Each is a shorted, periodic stack at 0 K, relaxed in r²SCAN+rVV10 in VASP from one domain, with interfaces that the learned potential PET-MAD proposed. The other methods are single points on that structure. The electrodes are strained onto the film, by amounts and in cells that can differ between members. An alloy is one ordered arrangement. A stack with an electrode of pure Fe, Co or Ni has collinear spin, and any other has no spin, even if it's magnetic. A barrier is the distance from the Fermi level to the film's band edge, extrapolated to its outermost cations along the straight line of the electrostatic potential at its middle's atoms, whose slope is the field. In a polar (001) fluorite that line is fitted with a tail from each face, which falls to 31% a plane, so its field is the one that the middle would have without the faces' distortions. These ideal interfaces miss our marks against measured ones, which are rough, oxidised and full of defects. Our 52 barriers with HSE06's edges are a mean of 0.6 eV (28%) off, counting three that we couldn't calculate as wholly wrong, and their changes between electrodes 0.47 eV (94%), with 71% of signs right. In GaN the Fermi level always came out too near the valence band, by up to 1.2 eV. In our own tests, HSE06 in the whole stack differed from its edges alone by a mean of 0.15 eV, and by up to 0.7 (25%). An electrode twice as thick moved two stacks' barriers by up to 0.07 eV (3%), and Quantum ESPRESSO matched VASP's PBEsol barriers to a mean of 0.01 eV (under 1%). Faces of nearly the same energy can have very different barriers, and the search can miss a lower one. Between HfO₂, Hf₀.₅Zr₀.₅O₂ and ZrO₂ on one electrode, beyond the usual shift between those films, 30% of the barriers differed by over 0.25 eV (14% of their mean), and the worst by 2.5 eV, which can reverse the change on switching. So such a difference may come from the face that was found, and not from the film or electrode."], "members": [{"member": "HfO₂", "note": "Its cell has 79 Å², with an electrode strained by up to 3%. The film is reconstructed at the face that the polarisation points towards, which can move a barrier by several tenths of an eV.", "r²SCAN+rVV10": 1.11, "PBEsol": 0.95, "LDA": 0.88, "RPBE": 1.03, "TASK": 1.47}, {"member": "Hf₀.₅Zr₀.₅O₂", "note": "Its cell has 79 Å², with an electrode strained by up to 3%. The film is reconstructed at the face that the polarisation points towards, which can move a barrier by several tenths of an eV.", "r²SCAN+rVV10": 0.94, "PBEsol": 0.82, "LDA": 0.79, "RPBE": 0.85, "TASK": 1.12}, {"member": "ZrO₂", "note": "Its cell has 80 Å², with an electrode strained by up to 4%. The film is reconstructed at the face that the polarisation points towards, which can move a barrier by several tenths of an eV.", "r²SCAN+rVV10": 0.77, "PBEsol": 0.66, "LDA": 0.64, "RPBE": 0.68, "TASK": 0.93}], "agreement": {"margin": 0.05, "all methods": {"on_each_member's_sign": {"agree": 3, "disagree": 0}, "on_each_pair's_order": {"agree": 3, "disagree": 0}}, "PBEsol against r²SCAN+rVV10": {"on_each_member's_sign": {"agree": 3, "disagree": 0}, "on_each_pair's_order": {"agree": 3, "disagree": 0}, "mean_difference": -0.13, "mean_absolute_difference_as_percent_of_the_mean_size": 13.8, "mean_absolute_difference_in_changes_between_members_as_percent_of_their_mean_size": 14.7}, "LDA against r²SCAN+rVV10": {"on_each_member's_sign": {"agree": 3, "disagree": 0}, "on_each_pair's_order": {"agree": 3, "disagree": 0}, "mean_difference": -0.17, "mean_absolute_difference_as_percent_of_the_mean_size": 18.1, "mean_absolute_difference_in_changes_between_members_as_percent_of_their_mean_size": 29.4}, "RPBE against r²SCAN+rVV10": {"on_each_member's_sign": {"agree": 3, "disagree": 0}, "on_each_pair's_order": {"agree": 3, "disagree": 0}, "mean_difference": -0.0867, "mean_absolute_difference_as_percent_of_the_mean_size": 9.2, "mean_absolute_difference_in_changes_between_members_as_percent_of_their_mean_size": 2.9}, "TASK against r²SCAN+rVV10": {"on_each_member's_sign": {"agree": 3, "disagree": 0}, "on_each_pair's_order": {"agree": 3, "disagree": 0}, "mean_difference": 0.233, "mean_absolute_difference_as_percent_of_the_mean_size": 24.8, "mean_absolute_difference_in_changes_between_members_as_percent_of_their_mean_size": 58.8}}}, {"quantity": "the upward polarisation in the film's middle, as a share of the bulk's at the same strain, after relaxing from the upward state", "methods_and_checks": ["Each is a shorted, periodic stack at 0 K, relaxed in r²SCAN+rVV10 in VASP from one domain, with interfaces that the learned potential PET-MAD proposed. The other methods are single points on that structure. The electrodes are strained onto the film, by amounts and in cells that can differ between members. An alloy is one ordered arrangement. A stack with an electrode of pure Fe, Co or Ni has collinear spin, and any other has no spin, even if it's magnetic. The barriers' changes on switching also miss our mark. Eight are a mean of 0.7 eV (130%) from measured ones, which is worse than guessing no change. SrRuO₃'s screening length on BaTiO₃ is 2.1 and 3.4 times two measured ones. An electrode twice as thick moved two stacks' changes by 0.05 eV (14 and 10%). Faces of nearly the same energy can have very different barriers, and the search can miss a lower one. Between HfO₂, Hf₀.₅Zr₀.₅O₂ and ZrO₂ on one electrode, beyond the usual shift between those films, 30% of the barriers differed by over 0.25 eV (14% of their mean), and the worst by 2.5 eV, which can reverse the change on switching. So such a difference may come from the face that was found, and not from the film or electrode."], "members": [{"member": "HfO₂", "note": "Its cell has 79 Å², with an electrode strained by up to 3%. The film is reconstructed at the face that the polarisation points towards, which can move a barrier by several tenths of an eV.", "r²SCAN+rVV10": 0.95}, {"member": "Hf₀.₅Zr₀.₅O₂", "note": "Its cell has 79 Å², with an electrode strained by up to 3%. The film is reconstructed at the face that the polarisation points towards, which can move a barrier by several tenths of an eV.", "r²SCAN+rVV10": 0.92}, {"member": "ZrO₂", "note": "Its cell has 80 Å², with an electrode strained by up to 4%. The film is reconstructed at the face that the polarisation points towards, which can move a barrier by several tenths of an eV.", "r²SCAN+rVV10": 0.94}]}, {"quantity": "the top electrode's electron barrier with the polarisation pointing away from it, less that with it pointing towards it, in eV", "methods_and_checks": ["Each is a shorted, periodic stack at 0 K, relaxed in r²SCAN+rVV10 in VASP from one domain, with interfaces that the learned potential PET-MAD proposed. The other methods are single points on that structure. The electrodes are strained onto the film, by amounts and in cells that can differ between members. An alloy is one ordered arrangement. A stack with an electrode of pure Fe, Co or Ni has collinear spin, and any other has no spin, even if it's magnetic. A barrier is the distance from the Fermi level to the film's band edge, extrapolated to its outermost cations along the straight line of the electrostatic potential at its middle's atoms, whose slope is the field. In a polar (001) fluorite that line is fitted with a tail from each face, which falls to 31% a plane, so its field is the one that the middle would have without the faces' distortions. A cubic electrode on a perovskite starts from one registry in both polarities, and otherwise each polarity has its own lowest interfaces. A change in their bonding can outweigh the imperfect screening, and reverse the sign. The barriers' changes on switching also miss our mark. Eight are a mean of 0.7 eV (130%) from measured ones, which is worse than guessing no change. SrRuO₃'s screening length on BaTiO₃ is 2.1 and 3.4 times two measured ones. An electrode twice as thick moved two stacks' changes by 0.05 eV (14 and 10%). Faces of nearly the same energy can have very different barriers, and the search can miss a lower one. Between HfO₂, Hf₀.₅Zr₀.₅O₂ and ZrO₂ on one electrode, beyond the usual shift between those films, 30% of the barriers differed by over 0.25 eV (14% of their mean), and the worst by 2.5 eV, which can reverse the change on switching. So such a difference may come from the face that was found, and not from the film or electrode."]}, {"quantity": "the top electrode's effective screening length, in Å", "methods_and_checks": ["Each is a shorted, periodic stack at 0 K, relaxed in r²SCAN+rVV10 in VASP from one domain, with interfaces that the learned potential PET-MAD proposed. The other methods are single points on that structure. The electrodes are strained onto the film, by amounts and in cells that can differ between members. An alloy is one ordered arrangement. A stack with an electrode of pure Fe, Co or Ni has collinear spin, and any other has no spin, even if it's magnetic. A barrier is the distance from the Fermi level to the film's band edge, extrapolated to its outermost cations along the straight line of the electrostatic potential at its middle's atoms, whose slope is the field. In a polar (001) fluorite that line is fitted with a tail from each face, which falls to 31% a plane, so its field is the one that the middle would have without the faces' distortions. The effective screening length is ε₀ times the barrier's change on switching, over the displacement field's. A cubic electrode on a perovskite starts from one registry in both polarities, and otherwise each polarity has its own lowest interfaces. A change in their bonding can outweigh the imperfect screening, and reverse the sign. The barriers' changes on switching also miss our mark. Eight are a mean of 0.7 eV (130%) from measured ones, which is worse than guessing no change. SrRuO₃'s screening length on BaTiO₃ is 2.1 and 3.4 times two measured ones. An electrode twice as thick moved two stacks' changes by 0.05 eV (14 and 10%). Faces of nearly the same energy can have very different barriers, and the search can miss a lower one. Between HfO₂, Hf₀.₅Zr₀.₅O₂ and ZrO₂ on one electrode, beyond the usual shift between those films, 30% of the barriers differed by over 0.25 eV (14% of their mean), and the worst by 2.5 eV, which can reverse the change on switching. So such a difference may come from the face that was found, and not from the film or electrode."]}, {"quantity": "the field along the polarisation, in MV/cm", "methods_and_checks": ["Each is a shorted, periodic stack at 0 K, relaxed in r²SCAN+rVV10 in VASP from one domain, with interfaces that the learned potential PET-MAD proposed. The other methods are single points on that structure. The electrodes are strained onto the film, by amounts and in cells that can differ between members. An alloy is one ordered arrangement. A stack with an electrode of pure Fe, Co or Ni has collinear spin, and any other has no spin, even if it's magnetic. A barrier is the distance from the Fermi level to the film's band edge, extrapolated to its outermost cations along the straight line of the electrostatic potential at its middle's atoms, whose slope is the field. In a polar (001) fluorite that line is fitted with a tail from each face, which falls to 31% a plane, so its field is the one that the middle would have without the faces' distortions. A cubic electrode on a perovskite starts from one registry in both polarities, and otherwise each polarity has its own lowest interfaces. A change in their bonding can outweigh the imperfect screening, and reverse the sign. The barriers' changes on switching also miss our mark. Eight are a mean of 0.7 eV (130%) from measured ones, which is worse than guessing no change. SrRuO₃'s screening length on BaTiO₃ is 2.1 and 3.4 times two measured ones. An electrode twice as thick moved two stacks' changes by 0.05 eV (14 and 10%). Faces of nearly the same energy can have very different barriers, and the search can miss a lower one. Between HfO₂, Hf₀.₅Zr₀.₅O₂ and ZrO₂ on one electrode, beyond the usual shift between those films, 30% of the barriers differed by over 0.25 eV (14% of their mean), and the worst by 2.5 eV, which can reverse the change on switching. So such a difference may come from the face that was found, and not from the film or electrode."]}]}